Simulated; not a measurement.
{"material": "amorphous Hf₅₉Zr₄₁ oxide", "family": "amorphous high-κ oxides", "design": {"base": "Zr", "second": "Hf", "second_percent": 59, "third": null, "third_percent": 0, "fourth": null, "fourth_percent": 0, "nitrogen": 0}, "nominal_atomic_percent": {"Hf": 19.67, "O": 66.67, "Zr": 13.67}, "method": "One cell of this glass, which learned potentials quenched from the melt and DFT then relaxed. One cell's values scatter about the glass's. Springs kept the hot anions from pairing. So fast a quench leaves more disorder than a real glass has, and the composition may really crystallise or unmix. VASP then calculated the cells in r²SCAN+rVV10 at one k-point, without spin. A cell counts as relaxed if no force is over 0.15 eV/Å. A learned potential proposes how the ions follow a strain or a field, and directions in which it slides are pinned. That can leave one cell's modulus a fifth too high. The moduli are Voigt's averages, an upper bound. Neighbours are counted within 1.32 times the cation's usual distance to its three nearest anions, and their means are over the cations. The mean bond length averages each kind of bond's median. The formation energy is from the elements' crystals and molecules, whose runs had their own cutoff and k-meshes, with no correction. The electrons' responses are plain r²SCAN's. The spectrum is of independent electrons on a finer mesh, with the empty bands raised by HSE06's shift. Tauc's line is fitted where α is 30,000 to 200,000 per cm, and no gap is given where it ends well below the cells' lowest transitions. The index is at 633 nm, from ε∞ in a finite field, with that spectrum's dispersion.", "check_against_measurements": {"summary": "Against measurements on dense films and bulk glasses of oxides and oxynitrides, this method's mean error, and its root-mean-square error in a change, were: density 1% low and 5% (45 cases); Young's modulus 18% low and 21% (29 cases); index 1% high and 3% (34 cases); dielectric constant κ 3% low and 37% (76 cases); Tauc gap 13% low and 23% (31 cases, and 1 with no value). Over amorphous materials of all sorts, they were 1% high and 2% for 50 bond lengths, and 1% high and 13% for 53 coordination numbers. No formation energy or thermal conductivity was compared.", "properties": {"density": {"bar": "met", "least_change_taken_as_resolved": "12%"}, "Young's modulus": {"bar": "missed, with an error in a change of 21% (23% among films), against a bar of 11% and 64% for predicting no change", "least_change_taken_as_resolved": "26%"}, "refractive index": {"bar": "missed, with an error in a change of 4.1% among films, against a bar of 3.5% and 19% for predicting no change", "least_change_taken_as_resolved": "7%"}, "dielectric constant κ": {"bar": "missed, with an error in a change of 37% (45% among films), against a bar of 15% and 90% for predicting no change", "least_change_taken_as_resolved": "57%"}, "Tauc gap": {"bar": "missed, with an error in a change of 23%, against a bar of 9% and 39% for predicting no change", "least_change_taken_as_resolved": "26%"}, "mean bond length": {"bar": "missed, with an error in a change of 2.7% among films, against a bar of 2% and 22% for predicting no change", "least_change_taken_as_resolved": "4%"}, "mean coordination number": {"bar": "missed, with an error in a change of 13% (15% among films), against a bar of 10% and 69% for predicting no change", "least_change_taken_as_resolved": "17%"}}}, "known_limit": "In the comparison with measurements, five of nine films with much La or Zr had a calculated κ of 1.6 to 1.8 times the measured one, though two of LaLuO₃ had a third too little. So a rise in κ that comes from adding either may not be real.", "atoms_in_the_cell": {"Hf": 20, "O": 68, "Zr": 14}, "density_g_per_cm3": 7.888, "youngs_modulus_gpa": 153.522, "mean_coordination": 6.559, "mean_bond_length_angstrom": 2.126, "formation_energy_ev_per_atom": -3.722, "static_dielectric_constant": 20.312, "refractive_index": 2.139, "tauc_gap_ev": 5.239, "bulk_modulus_gpa": 154.662, "shear_modulus_gpa": 57.518, "electronic_dielectric_constant": 4.434, "hse06_gap_between_levels_at_gamma_ev": 5.162, "failures": [], "structure_from_the_learned_potential": {"cubic_cell_side_angstrom": 10.791, "positions_angstrom": {"Hf": [[1.56, 1.063, 8.418], [2.613, 9.55, 6.179], [4.681, 10.633, 8.688], [1.197, 4.662, 2.873], [7.528, 10.051, 1.42], [3.678, 4.874, 0.81], [9.381, 6.907, 3.277], [4.637, 1.233, 5.65], [5.871, 8.58, 4.258], [4.338, 5.353, 5.25], [5.086, 7.925, 0.726], [2.74, 10.18, 0.647], [6.962, 2.292, 0.175], [10.441, 9.923, 2.98], [0.537, 6.475, 6.279], [7.857, 0.026, 8.731], [1.435, 4.39, 8.963], [2.02, 3.18, 5.878], [7.229, 7.643, 8.953], [8.713, 8.633, 6.103]], "O": [[1.184, 9.923, 7.567], [8.38, 0.585, 10.675], [8.842, 3.212, 10.588], [3.695, 4.475, 9.608], [4.312, 7.205, 4.373], [6.038, 4.777, 4.39], [0.686, 8.234, 2.277], [3.278, 8.572, 1.846], [10.572, 5.777, 1.897], [4.412, 9.529, 10.462], [8.784, 9.029, 9.102], [8.169, 6.081, 1.508], [5.938, 9.075, 2.372], [9.007, 3.929, 6.573], [0.838, 0.246, 1.451], [9.913, 8.711, 4.501], [0.57, 3.281, 4.259], [5.245, 6.038, 1.606], [3.272, 0.676, 2.135], [4.214, 5.647, 7.219], [0.796, 2.508, 9.762], [1.597, 8.891, 10.36], [5.447, 7.058, 9.555], [2.817, 3.372, 2.165], [6.147, 0.883, 1.511], [10.206, 4.684, 9.008], [1.007, 4.648, 6.841], [1.442, 5.013, 0.169], [6.391, 9.557, 8.147], [2.624, 4.753, 4.552], [3.018, 0.652, 9.792], [2.191, 7.556, 5.858], [5.644, 1.857, 4.105], [7.273, 9.562, 5.112], [9.4, 6.522, 5.447], [10.756, 0.868, 4.017], [3.355, 6.835, 10.712], [8.883, 8.776, 2.209], [0.661, 6.355, 4.134], [0.618, 1.831, 6.711], [0.103, 2.814, 1.862], [6.385, 3.481, 9.457], [8.024, 5.876, 9.535], [10.735, 0.162, 9.505], [4.5, 9.977, 5.201], [2.604, 2.946, 7.933], [7.427, 7.194, 6.936], [4.181, 3.351, 6.013], [7.645, 3.1, 2.056], [8.68, 4.699, 3.75], [10.327, 7.865, 7.324], [3.229, 0.5, 7.135], [5.331, 3.52, 1.188], [9.034, 0.618, 2.219], [10.439, 7.224, 10.375], [6.952, 8.663, 0.072], [6.593, 4.527, 7.176], [8.458, 1.94, 8.203], [5.425, 1.604, 7.465], [7.324, 6.989, 3.98], [2.533, 6.089, 2.237], [8.318, 1.92, 4.853], [1.67, 6.481, 8.494], [1.796, 9.619, 4.255], [2.832, 1.674, 4.622], [6.157, 0.817, 9.708], [8.992, 10.547, 6.929], [3.765, 8.823, 7.808]], "Zr": [[8.231, 4.004, 8.483], [9.217, 2.537, 3.267], [1.55, 1.598, 2.996], [2.282, 7.746, 3.65], [9.421, 1.721, 6.422], [4.748, 1.982, 2.433], [3.612, 7.003, 8.597], [9.591, 5.458, 0.052], [7.76, 5.306, 5.607], [6.858, 4.972, 2.47], [10.269, 1.561, 0.191], [0.033, 8.89, 8.997], [4.87, 3.633, 8.037], [1.411, 7.134, 0.662]]}}, "structure_relaxed_by_dft": {"cubic_cell_side_angstrom": 10.77, "positions_angstrom": {"Hf": [[1.559, 1.064, 8.411], [2.6, 9.553, 6.158], [4.669, 10.606, 8.673], [1.197, 4.641, 2.869], [7.506, 10.04, 1.41], [3.663, 4.865, 0.813], [9.38, 6.906, 3.255], [4.647, 1.231, 5.648], [5.851, 8.555, 4.248], [4.34, 5.329, 5.255], [5.077, 7.909, 0.73], [2.741, 10.171, 0.647], [6.945, 2.295, 0.166], [10.413, 9.91, 2.975], [0.523, 6.459, 6.253], [7.841, 0.029, 8.702], [1.439, 4.373, 8.955], [2.022, 3.177, 5.873], [7.215, 7.625, 8.935], [8.697, 8.61, 6.09]], "O": [[1.183, 9.911, 7.562], [8.361, 0.578, 10.643], [8.829, 3.202, 10.562], [3.679, 4.468, 9.596], [4.302, 7.18, 4.379], [6.024, 4.755, 4.362], [0.645, 8.188, 2.29], [3.255, 8.561, 1.845], [10.553, 5.752, 1.884], [4.391, 9.488, 10.429], [8.766, 9.006, 9.059], [8.155, 6.093, 1.498], [5.918, 9.06, 2.362], [9.011, 3.93, 6.549], [0.84, 0.221, 1.468], [9.899, 8.694, 4.496], [0.591, 3.264, 4.266], [5.223, 6.029, 1.614], [3.272, 0.695, 2.118], [4.183, 5.64, 7.218], [0.791, 2.51, 9.75], [1.596, 8.876, 10.35], [5.437, 7.036, 9.542], [2.819, 3.373, 2.179], [6.14, 0.885, 1.514], [10.189, 4.68, 8.982], [1.039, 4.652, 6.844], [1.452, 4.995, 0.18], [6.375, 9.528, 8.126], [2.623, 4.757, 4.55], [3.017, 0.658, 9.779], [2.157, 7.57, 5.83], [5.653, 1.837, 4.1], [7.264, 9.539, 5.088], [9.373, 6.521, 5.429], [10.703, 0.873, 4.043], [3.35, 6.819, 10.709], [8.857, 8.767, 2.208], [0.649, 6.33, 4.126], [0.63, 1.833, 6.712], [0.114, 2.802, 1.871], [6.376, 3.476, 9.428], [8.003, 5.854, 9.509], [10.716, 0.153, 9.507], [4.487, 9.952, 5.193], [2.614, 2.933, 7.928], [7.403, 7.173, 6.913], [4.184, 3.334, 6.002], [7.617, 3.098, 2.044], [8.685, 4.688, 3.729], [10.316, 7.855, 7.297], [3.227, 0.509, 7.124], [5.318, 3.515, 1.156], [9.02, 0.622, 2.198], [10.407, 7.206, 10.355], [6.941, 8.647, 0.064], [6.574, 4.51, 7.135], [8.458, 1.933, 8.17], [5.433, 1.591, 7.463], [7.302, 6.959, 3.951], [2.523, 6.078, 2.24], [8.278, 1.946, 4.836], [1.651, 6.492, 8.513], [1.79, 9.632, 4.212], [2.832, 1.655, 4.632], [6.141, 0.805, 9.7], [8.985, 10.527, 6.903], [3.752, 8.811, 7.778]], "Zr": [[8.228, 3.995, 8.451], [9.183, 2.553, 3.252], [1.554, 1.572, 3.024], [2.275, 7.727, 3.64], [9.419, 1.704, 6.38], [4.747, 1.996, 2.433], [3.599, 7.001, 8.599], [9.566, 5.435, 0.054], [7.746, 5.288, 5.582], [6.844, 4.982, 2.457], [10.248, 1.545, 0.202], [0.04, 8.86, 8.98], [4.861, 3.627, 8.031], [1.4, 7.121, 0.664]]}}, "run_times": ["melt and quench on the learned potential PET-MAD-S 1.6 (with VASP's single points, to correct its pressure), 5 runs (99 to 102 atoms): 4,245 to 8,058 s each on 4 vCPUs (AMD EPYC, Intel Xeon).", "r²SCAN+rVV10 relaxation in VASP, 6 runs (99 to 102 atoms): 340 to 834 s each on 16 vCPUs (AMD EPYC, Intel Xeon).", "r²SCAN response to a field in VASP, 4 runs (102 atoms): 1,096 to 2,165 s each on 16 vCPUs (AMD EPYC, Intel Xeon).", "r²SCAN+rVV10 force constants in VASP, 4 runs (102 atoms): 559 to 1,172 s each on 16 vCPUs (AMD EPYC, Intel Xeon).", "r²SCAN+rVV10 elastic constants in VASP, 6 runs (99 to 102 atoms): 813 to 1,940 s each on 16 vCPUs (AMD EPYC, Intel Xeon).", "HSE06 levels in VASP, 4 runs (102 atoms): 239 to 443 s each on 16 vCPUs (AMD EPYC).", "r²SCAN optical spectrum in VASP, 4 runs (102 atoms): 602 to 959 s each on 16 vCPUs (AMD EPYC, Intel Xeon).", "melt and quench on the learned potential PET-MAD-S 1.6 (102 atoms): 8,757 s on 4 vCPUs (AMD EPYC)."]}